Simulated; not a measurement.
{"property": "adsorption energy", "adsorbate": "Hf(NEtMe)4", "adsorbate_name": "tetrakis(ethylmethylamido)hafnium", "adsorbate_formula": "C12H32HfN4", "surface": "bare hexagonal La₂O₃(0001)", "series": ["Adsorption of compounds of Hf on bare hexagonal La₂O₃(0001), changing the ligands", "Adsorption of Hf(NEtMe)4 on bare oxides, changing the oxide"], "definition": "The energy of the slab with one adsorbate, less those of the relaxed clean slab and the free adsorbate, so that a negative one means binding. It has no zero-point, thermal or spin–orbit term.", "method": "Plane-wave PAW DFT, with a dipole correction and Gaussian smearing of 0.01 eV, extrapolated to none. r²SCAN+rVV10 relaxed the slabs at a cutoff of 570 eV with the Γ point. rev-vdW-DF2, RPBE-D3, HSE06-D3 and ωB97M-V are self-consistent single points on those structures, at 510 eV (570 for ωB97M-V). D3 is the dftd3 library's, with zero damping for RPBE and Becke–Johnson damping for HSE06. The free adsorbate is in a box, at Γ, relaxed from a conformer that the learned potential OrbMol chose. The DFT code's cutoffs are the middle of a smooth edge, and its single points have its search for lower electronic states. The slab's runs have no spin, and that with the adsorbate was tested for a magnetic state.", "slab": "The slab was cut from the bulk crystal, with 2 layers of five planes, of which the lowest is held. Its back is bare and relaxed. Its cell has 54 O and 36 La, and one adsorbate on one side, which is 0.83 per nm².", "search": "The learned potential PET-MAD with D3 and another learned potential proposed poses from 240 starts and 48 further moves. DFT took a few steps in 10 trials, and went on to relax 2. The search was for the whole molecule, and didn't look for its reactions, whose products may lie much lower. Starts were put in contact, so a barrier may lie between the gas and a structure here.", "known_errors": "Against 25 measured energies of small molecules on bare MgO, TiO₂ and ZnO, r²SCAN+rVV10 passed our check. It missed them by 0.12 eV on average (20% of their mean), always binding too strongly, and changes between like cases by 0.08 eV (23%). The other methods' errors in the energies were 9% in rev-vdW-DF2, 17% in RPBE-D3, 24% in HSE06-D3 and 19% in ωB97M-V. None of those adsorbates had Hf, so this case counts as unchecked. In 76 adsorptions of molecules on silicon and, less often, its oxide and nitride, mostly weak ones, the mean differences from our values corrected to CCSD(T) were 8% (0.05 eV) for r²SCAN+rVV10, 10% for rev-vdW-DF2, 12% for ωB97M-V, 15% for RPBE-D3 and 17% for HSE06-D3. In 70 random cases, two searches that were at least as thorough as this one differed by over 0.05 eV in five (by up to 1.2 eV, or about 50%), and in a sixth only one of them found a minimum with the molecule whole. So a lower structure is missed in a few per cent or more. In 25 cases, 1.3 to 2 times the area moved the energy by 0.02 eV on average (1%), and 0.19 at most. In 27 cases on nine crystalline faces, a slab half as thick again moved it by 0.01 eV on average (1%) and 0.08 at most, but on rutile TiO₂(110) the thickness moved it by up to 0.3 eV (12%).", "adsorption_energy_eV": {"r²SCAN+rVV10": -2.7, "rev-vdW-DF2": -2.15, "RPBE-D3": -2.11, "HSE06-D3": -3.25, "ωB97M-V": -2.87}, "agreement": "The 5 functionals agree on the sign. They span 1.14 eV, or 42% of r²SCAN+rVV10's value.", "log10_of_the_desorption_rate_per_s": {"about": "Only an estimate, which takes the binding energy for the barrier. Its prefactor of 1e16 per second is assumed, and could be off by two or three powers of ten. Each 0.1 eV of error in the energy is about another, and r²SCAN+rVV10 mostly binds too strongly, so the true rate is probably higher, and may lie outside the range. A reaction may come first.", "150 °C": {"r²SCAN+rVV10": -16, "range_over_the_functionals": [-23, -9]}, "300 °C": {"r²SCAN+rVV10": -8, "range_over_the_functionals": [-13, -3]}}, "in_r²SCAN+rVV10": {"geometry": {"about": "A bond here is a distance within 0.4 Å of the sum of two covalent radii, or 0.3 Å with H.", "binding": "Its Hf is bonded to 1 O of the surface; 3 of its N are each bonded to 1 La of the surface.", "bonds_to_the_surface": {"adsorbate Hf (which had bonds to 4 N) to surface O (which had bonds to 3 La)": {"ang": [2.1], "bond_index_ICOBI": [0.6]}, "adsorbate N (which had bonds to 2 C and 1 Hf) to surface La (which had bonds to 6 O)": {"ang": [2.78, 2.83, 2.89], "bond_index_ICOBI": [0.3, 0.27, 0.23]}}, "height_of_its_lowest_N_over_the_outermost_O_ang": 2.21, "its_most_changed_bonds_free_and_adsorbed_ang": {"Hf–N": [[2.038, 2.153], [2.032, 2.131], [2.047, 2.115], [2.05, 2.112]], "C–N": [[1.45, 1.472], [1.448, 1.466], [1.451, 1.466], [1.45, 1.464]], "C–H": [[1.103, 1.09], [1.104, 1.093], [1.096, 1.103], [1.102, 1.097]]}, "largest_move_in_the_slab_but_for_H_ang": {"O": 0.36}, "shortest_distance_to_its_periodic_images_ang": 2.6}, "parts_of_the_energy_eV": {"straining_the_slab": 0.44, "straining_the_adsorbate": 1.44, "between_its_periodic_images_without_the_slab": -0.07, "joining_the_two_in_those_shapes": -4.51}, "rVV10's_term_within_the_whole_eV": -1.23, "bader_charges_e": {"net_on_the_adsorbate's_atoms": -0.09, "at_its_closest_bonds_before_and_after": {"adsorbate Hf (which had bonds to 4 N)": [2.41, 2.48], "surface O (which had bonds to 3 La)": [-1.38, -1.39], "adsorbate N (which had bonds to 2 C and 1 Hf)": [-1.27, -1.23], "surface La (which had bonds to 6 O)": [2.09, 2.09]}}, "dipole_of_the_free_adsorbate_debye": 0.35, "shift_of_the_vacuum_level_on_adsorption_eV": -0.15, "other_relaxed_structures": [{"binding": "Its Hf is bonded to 1 O of the surface; 3 of its N are each bonded to 1 La of the surface; 1 of its C is bonded to 1 La of the surface.", "closest_bonds": ["adsorbate Hf (which had bonds to 4 N) to surface O (which had bonds to 3 La), 2.13 Å", "adsorbate N (which had bonds to 2 C and 1 Hf) to surface La (which had bonds to 6 O), 2.76 Å"], "energy_from_the_same_zero_eV": -2.3}], "structure": {"about": "In Å, from the slab's nearest atom, with z along the outward normal.", "cell_ang": [[11.786, 0.0, 0.0], [-5.893, 10.207, 0.0], [0.0, 0.0, 34.0]], "adsorbate": ["Hf -0.05 -0.03 2.10", "C -0.44 4.51 2.34", "C -0.04 3.09 2.74", "N -0.60 2.04 1.88", "C -2.05 1.98 2.04", "H -0.09 4.75 1.34", "H -1.52 4.66 2.38", "H 0.02 5.23 3.02", "H -0.33 2.91 3.78", "H 1.05 3.02 2.70", "H -2.47 1.08 1.56", "H -2.36 1.97 3.09", "H -2.55 2.84 1.56", "C 4.10 -1.95 2.29", "C 2.64 -1.72 2.66", "N 2.00 -0.60 1.96", "C 2.71 0.67 2.15", "H 4.73 -1.09 2.52", "H 4.21 -2.18 1.23", "H 4.50 -2.80 2.85", "H 2.09 -2.63 2.42", "H 2.58 -1.59 3.75", "H 2.86 0.93 3.21", "H 2.13 1.49 1.69", "H 3.68 0.67 1.65", "C 1.26 1.53 5.90", "C 1.10 0.17 5.21", "N 0.06 0.11 4.20", "C -1.25 0.15 4.84", "H 0.34 1.86 6.39", "H 1.55 2.30 5.18", "H 2.04 1.48 6.67", "H 2.05 -0.09 4.76", "H 0.91 -0.59 5.99", "H -2.05 0.01 4.12", "H -1.45 1.10 5.36", "H -1.36 -0.66 5.59", "C -0.62 -3.23 3.64", "C -0.80 -2.78 2.19", "N -1.53 -1.53 1.97", "C -2.92 -1.66 2.39", "H -0.01 -4.14 3.68", "H -1.58 -3.46 4.10", "H -0.13 -2.46 4.23", "H -1.30 -3.58 1.62", "H 0.20 -2.68 1.73", "H -3.03 -1.89 3.46", "H -3.42 -2.47 1.84", "H -3.47 -0.74 2.18"], "nearest_atoms_of_the_slab": ["O 0.00 0.00 0.00", "O -1.98 -3.46 -0.58", "O 4.00 0.03 -0.58", "O -2.01 3.47 -0.65", "O -3.93 0.01 -0.24", "O 5.92 -3.39 -0.32", "O 1.97 3.42 -0.21", "O 1.98 -3.40 -0.20", "La 0.00 2.31 -0.83", "La 2.01 -1.13 -0.82", "La -1.98 -1.16 -0.86", "La -3.98 2.25 -0.95", "La 5.97 -1.14 -0.96", "La 0.07 -4.56 -0.92", "La 3.93 2.34 -0.92", "La -1.97 5.76 -0.95", "La 1.93 5.62 -0.96", "O 3.90 -2.36 -2.40", "O 0.12 4.57 -2.42", "O -5.88 3.41 -0.22"]}}, "orbital_levels_from_the_vacuum_eV": {"about": "A thin slab's edges differ from a thick crystal's, and may be those of either face. An empty level within 1.2 eV of the vacuum is left out.", "r²SCAN+rVV10": {"clean_slab_over_the_whole_zone": {"highest_filled": -5.74, "lowest_empty": -1.34}, "free_adsorbate": {"highest_filled": -4.68}, "clean_slab_on_the_mesh": {"highest_filled": -5.81, "lowest_empty": -1.34}, "with_the_adsorbate_on_the_mesh": {"highest_filled": -4.46, "lowest_empty": -1.21, "shares_of_those_on_the_adsorbate": [0.98, 0.02]}}, "HSE06": {"clean_slab_over_the_whole_zone": {"highest_filled": -6.36}, "free_adsorbate": {"highest_filled": -5.32}, "clean_slab_on_the_mesh": {"highest_filled": -6.44}, "with_the_adsorbate_on_the_mesh": {"highest_filled": -5.05, "shares_of_those_on_the_adsorbate": [0.99]}}}, "runs_below": "They are those on the slab with its adsorbate, and any that ran out of memory. The references' had like inputs, and are left out with their warnings. The first steps were stopped after six on purpose, which the DFT code can call a failure.", "run_times": ["relaxations with a learned potential, and not DFT (139 atoms): 75 s on one shared H100.", "search for poses with the learned potential PET-MAD-S 1.6.0 and D3 (139 atoms): 2,544 s on 16 vCPUs (AMD EPYC).", "r²SCAN+rVV10 first steps from several poses in the DFT code, 3 runs (139 atoms): 402 to 835 s each on 8 vCPUs (AMD EPYC, Intel Xeon).", "r²SCAN+rVV10 relaxation, 2 runs (139 atoms): 317 to 662 s each on 8 vCPUs (AMD EPYC, Intel Xeon).", "run in the DFT code that needed more memory, 3 runs: 333 to 1,651 s each on 8 vCPUs (Intel Xeon).", "r²SCAN+rVV10 single point, 2 runs (139 atoms): 163 to 581 s each on 16 vCPUs (AMD EPYC, Intel Xeon).", "rev-vdW-DF2 and RPBE single points (139 atoms): 183 s on 8 vCPUs (Intel Xeon).", "HSE06 single point (139 atoms): 939 s on 8 vCPUs (Intel Xeon).", "ωB97M-V single point (139 atoms): 1,154 s on 16 vCPUs (Intel Xeon)."]}